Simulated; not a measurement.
{"material": "Ag(001) on KBr(001) (rock salt structure)", "family": "metal films on oxides and halides", "design": {"metal": "Ag(001)", "substrate": "KBr(001)"}, "interface": "Ag(001) on KBr(001) (rock salt structure)", "metal_structure": "fcc", "model": "A clean film on a clean face, at 0 K. It is strained to a common cell with at least six of its atoms to a layer, and never to a smaller one or a multiple of that, even where the two lattices match, so it usually meets the face at many different sites. The work of adhesion is the work to part them, or twice the metal's surface energy if that is less. The contact angle follows from it by the Young–Dupré equation.", "method": "r²SCAN+rVV10 with PAW, in the DFT code. The learned potential PET-MAD searched for the face's reconstruction and the film's placing, and DFT relaxed the lowest that it found, with the ceramic's lower half held and the film's outer layers rigid. There is no dipole correction. Each material's crystal, the ceramic's surface energy and the metal's were calculated once beforehand, and aren't among this design's timed runs. The crystals are from the DFT code, and a surface energy whose method isn't given above is from the DFT code.", "check_against_measurements": {"summary": "The work of adhesion was compared with published wetting, mostly read at second hand (Harding 1970, Ogino 1973, Li 1992, Gladkikh 2015, and others). Nearly all is of liquid drops, whose works were divided by 0.78, the median ratio of the liquids' measured tensions to the calculated surface energies. On 46 pairs, changes were 0.73 J/m² off, against 0.84 for predicting none, but changes of substrate alone were no better than predicting none, and Fe, Co and Ni on silica came out about 1 J/m² too low. So the least change is supported only for a change of metal. A single contact angle, fitted to all pairs, does better, at 0.60. Pairs that reacted in the laboratory were left out, though some are allowed here, such as Ti on MgO. The angle was not scored, and the height and the barrier are unchecked. Three pairs that were found later, on Y₂O₃ and BaTiO₃, were missed by 0.4 to 0.6 J/m², and leave those figures nearly as they are. Only 16 of the listed crystals were compared, so the rest are unchecked, as are films of Sb, Bi and compounds.", "properties": {"work of adhesion": {"bar": "missed, with an error in a change of 0.73 J/m² where at most 0.45 was allowed, and 73% of signs right where 80% were needed", "least_change_taken_as_resolved": "0.8 J/m²"}}, "failed": {"a work of adhesion's change between two substrates": "an error in a change of 0.68 J/m², against a bar of 0.45 and 0.60 for predicting no change"}}, "work_of_adhesion_J_per_m2": 0.39, "work_to_part_J_per_m2": 0.39, "work_to_part_before_sides_relax_J_per_m2": 0.4, "work_to_part_by_PET_MAD_J_per_m2": 0.15, "given_back_as_sides_relax_J_per_m2": {"film": 0.01, "ceramic": 0.0}, "contact_angle_degrees": 134, "metal_surface_energy_J_per_m2": 1.29, "ceramic_surface_energy_mean_of_both_faces_J_per_m2": 0.19, "first_layer_above_highest_ceramic_atom_angstrom": 3.04, "first_layer_to_nearest_ceramic_atom": {"Ag–Br": {"least_angstrom": 3.06, "mean_angstrom": 3.57, "film_atoms": 13, "film_atoms_near_the_least": 4, "near_means_within_angstrom": 0.35}, "Ag–K": {"least_angstrom": 3.25, "mean_angstrom": 3.65, "film_atoms": 13, "film_atoms_near_the_least": 7, "near_means_within_angstrom": 0.35}}, "in_the_top_angstrom_of_a_cell_of_the_bare_face": "1 Br and 1 K", "area_angstrom2": 106.8, "film_principal_strains": [-0.0053, -0.0053], "angle_as_laid_between_film_shortest_in_plane_bond_and_face_shortest_repeat_degrees": 29.7, "k_mesh": [3, 3, 1], "electron_barrier_with_HSE06_edges_eV": 2.07, "ceramic_HSE06_gap_on_its_mesh_eV": 5.69, "barrier_range_over_the_middle_atoms_eV": 0.04, "barrier_definition": "The bulk's HSE06 conduction edge, lined up on the electrostatic potential at the slab's middle atoms, less the slab's r²SCAN+rVV10 Fermi level. The range is the span of those atoms' line-ups. That span is between single sites of a thin, relaxed slab, and isn't the mean's error. In 173 test designs the innermost atoms alone moved the mean by at most about 0.25 eV.", "crystals": ["KBr is indexed in Fm-3m, with a = 6.537 Å, as DFT relaxed it. It started from the Crystallography Open Database's entry 9008650, which PET-MAD relaxed first."], "structure_relaxed_by_PET_MAD": {"cell_angstrom": [[4.622, 9.244, 0.0], [-9.244, 4.622, 0.0], [0.0, 0.0, 27.033]], "elements": ["Br", "Br", "Br", "Br", "Br", "K", "K", "K", "K", "K", "Br", "Br", "Br", "Br", "Br", "K", "K", "K", "K", "K", "Br", "Br", "Br", "Br", "Br", "K", "K", "K", "K", "K", "Ag", "Ag", "Ag", "Ag", "Ag", "Ag", "Ag", "Ag", "Ag", "Ag", "Ag", "Ag", "Ag", "Ag", "Ag", "Ag", "Ag", "Ag", "Ag", "Ag", "Ag", "Ag", "Ag", "Ag", "Ag", "Ag", "Ag", "Ag", "Ag", "Ag", "Ag", "Ag", "Ag", "Ag", "Ag", "Ag", "Ag", "Ag", "Ag", "Ag", "Ag", "Ag", "Ag", "Ag", "Ag", "Ag", "Ag", "Ag", "Ag", "Ag", "Ag", "Ag"], "positions_angstrom": [[-2.311, 6.929, 5.5], [-2.311, 11.551, 5.5], [-6.933, 6.929, 5.5], [2.312, 6.929, 5.5], [-2.311, 2.307, 5.5], [-4.62, 4.617, 5.517], [-4.62, 9.239, 5.517], [-4.62, 13.861, 5.517], [0.002, 4.617, 5.517], [0.002, 9.239, 5.517], [-4.622, 4.622, 8.8], [-4.622, 9.244, 8.8], [0.0, 0.0, 8.8], [-0.0, 4.622, 8.8], [-0.0, 9.244, 8.8], [-2.311, 6.933, 8.8], [-2.311, 11.555, 8.8], [-6.933, 6.933, 8.8], [2.311, 6.933, 8.8], [-2.311, 2.311, 8.8], [-2.313, 6.952, 12.187], [-2.283, 11.551, 12.179], [-6.927, 6.905, 12.07], [2.265, 6.93, 12.168], [-2.318, 2.264, 12.176], [-4.621, 4.63, 12.065], [-4.654, 9.228, 12.083], [-9.229, 4.607, 12.074], [0.008, 4.587, 12.085], [-0.008, 9.227, 12.051], [1.969, 17.236, 15.247], [-1.609, 11.898, 15.22], [-4.104, 10.482, 15.372], [-0.536, 15.824, 15.328], [-3.017, 14.406, 15.352], [-5.494, 12.984, 15.377], [-7.98, 11.559, 15.239], [-1.954, 18.302, 15.351], [-4.43, 16.887, 15.366], [-6.932, 15.482, 15.214], [-0.167, 9.418, 15.401], [-5.858, 19.362, 15.35], [0.882, 13.345, 15.388], [-0.699, 7.459, 17.375], [0.358, 11.377, 17.375], [-2.128, 9.951, 17.375], [1.433, 15.306, 17.39], [-1.067, 13.851, 17.382], [-3.528, 12.438, 17.389], [-6.054, 11.026, 17.396], [0.021, 17.768, 17.381], [-2.478, 16.353, 17.41], [-4.989, 14.938, 17.386], [-7.455, 13.517, 17.376], [-3.903, 18.861, 17.383], [-6.4, 17.406, 17.39], [1.966, 17.244, 19.495], [-1.59, 11.911, 19.495], [-4.078, 10.488, 19.495], [-0.523, 15.822, 19.495], [-3.012, 14.4, 19.495], [-5.501, 12.977, 19.495], [-7.99, 11.555, 19.495], [-1.945, 18.31, 19.495], [-4.434, 16.888, 19.495], [-6.923, 15.466, 19.495], [-0.168, 9.422, 19.495], [-5.856, 19.377, 19.495], [0.899, 13.333, 19.495], [-0.701, 7.466, 21.533], [0.366, 11.377, 21.533], [-2.123, 9.955, 21.533], [1.432, 15.288, 21.533], [-1.056, 13.866, 21.533], [-3.545, 12.444, 21.533], [-6.034, 11.022, 21.533], [0.01, 17.777, 21.533], [-2.478, 16.355, 21.533], [-4.967, 14.933, 21.533], [-7.456, 13.511, 21.533], [-3.901, 18.844, 21.533], [-6.39, 17.422, 21.533]]}, "structure_relaxed_by_DFT": {"cell_angstrom": [[4.622, 9.244, 0.0], [-9.244, 4.622, 0.0], [0.0, 0.0, 27.033]], "elements": ["Br", "Br", "Br", "Br", "Br", "K", "K", "K", "K", "K", "Br", "Br", "Br", "Br", "Br", "K", "K", "K", "K", "K", "Br", "Br", "Br", "Br", "Br", "K", "K", "K", "K", "K", "Ag", "Ag", "Ag", "Ag", "Ag", "Ag", "Ag", "Ag", "Ag", "Ag", "Ag", "Ag", "Ag", "Ag", "Ag", "Ag", "Ag", "Ag", "Ag", "Ag", "Ag", "Ag", "Ag", "Ag", "Ag", "Ag", "Ag", "Ag", "Ag", "Ag", "Ag", "Ag", "Ag", "Ag", "Ag", "Ag", "Ag", "Ag", "Ag", "Ag", "Ag", "Ag", "Ag", "Ag", "Ag", "Ag", "Ag", "Ag", "Ag", "Ag", "Ag", "Ag"], "positions_angstrom": [[-2.311, 6.929, 5.5], [-2.311, 11.551, 5.5], [-6.933, 6.929, 5.5], [2.312, 6.929, 5.5], [-2.311, 2.307, 5.5], [-4.62, 4.617, 5.517], [-4.62, 9.239, 5.517], [-4.62, 13.861, 5.517], [0.002, 4.617, 5.517], [0.002, 9.239, 5.517], [-4.622, 4.622, 8.8], [-4.622, 9.244, 8.8], [0.0, 0.0, 8.8], [0.0, 4.622, 8.8], [0.0, 9.244, 8.8], [-2.311, 6.933, 8.8], [-2.311, 11.555, 8.8], [-6.933, 6.933, 8.8], [2.311, 6.933, 8.8], [-2.311, 2.311, 8.8], [-2.311, 6.955, 12.125], [-2.298, 11.568, 12.117], [-6.927, 6.934, 12.111], [2.29, 6.947, 12.124], [-2.313, 2.301, 12.112], [-4.628, 4.638, 12.035], [-4.632, 9.244, 12.046], [-9.238, 4.637, 12.035], [0.01, 4.626, 12.044], [-0.001, 9.25, 12.018], [1.969, 17.242, 15.109], [-1.591, 11.905, 15.09], [-4.086, 10.485, 15.209], [-0.528, 15.819, 15.165], [-3.015, 14.401, 15.184], [-5.496, 12.973, 15.212], [-7.99, 11.555, 15.104], [-1.947, 18.305, 15.18], [-4.432, 16.887, 15.196], [-6.927, 15.465, 15.085], [-0.168, 9.418, 15.258], [-5.86, 19.367, 15.19], [0.897, 13.336, 15.228], [-0.7, 7.455, 17.202], [0.362, 11.378, 17.203], [-2.13, 9.952, 17.205], [1.433, 15.3, 17.21], [-1.066, 13.856, 17.195], [-3.532, 12.439, 17.207], [-6.046, 11.02, 17.215], [0.016, 17.767, 17.191], [-2.477, 16.352, 17.223], [-4.98, 14.936, 17.197], [-7.45, 13.512, 17.201], [-3.898, 18.852, 17.193], [-6.392, 17.408, 17.211], [1.965, 17.241, 19.286], [-1.591, 11.908, 19.286], [-4.08, 10.486, 19.286], [-0.524, 15.819, 19.286], [-3.013, 14.397, 19.286], [-5.502, 12.975, 19.286], [-7.991, 11.553, 19.286], [-1.946, 18.308, 19.286], [-4.435, 16.886, 19.286], [-6.924, 15.464, 19.286], [-0.169, 9.42, 19.286], [-5.857, 19.375, 19.286], [0.898, 13.33, 19.286], [-0.702, 7.464, 21.324], [0.365, 11.375, 21.324], [-2.124, 9.953, 21.324], [1.431, 15.286, 21.324], [-1.058, 13.864, 21.324], [-3.546, 12.442, 21.324], [-6.035, 11.019, 21.324], [0.009, 17.775, 21.324], [-2.48, 16.353, 21.324], [-4.968, 14.93, 21.324], [-7.457, 13.508, 21.324], [-3.902, 18.841, 21.324], [-6.391, 17.419, 21.324]]}, "run_times": ["search of a film's placings with PET-MAD (82 atoms): 41 s on 16 vCPUs (AMD EPYC).", "r²SCAN+rVV10 relaxation of a slab, 5 runs (30 to 82 atoms): 31 to 195 s each on 16 vCPUs (AMD EPYC, Intel Xeon).", "r²SCAN+rVV10 relaxation of a joined cell (82 atoms): 221 s on 16 vCPUs (Intel Xeon).", "r²SCAN+rVV10 relaxation of a bare slab, 2 runs (30 atoms): 32 to 89 s each on 16 vCPUs (AMD EPYC, Intel Xeon).", "r²SCAN+rVV10 relaxation of a bare film in the DFT code, 2 runs (52 atoms): 71 to 198 s each on 16 vCPUs (AMD EPYC, Intel Xeon).", "r²SCAN+rVV10 single point of a crystal (2 atoms): 4 s on 16 vCPUs (AMD EPYC).", "HSE06 single point of a crystal (2 atoms): 5 s on 16 vCPUs (AMD EPYC).", "r²SCAN+rVV10 single point of a joined cell (82 atoms): 54 s on 16 vCPUs (Intel Xeon)."]}